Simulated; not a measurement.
{"formula": "Cs3NbF7", "space_group": "Cm", "property": "magnetic ground state among collinear orders", "method": {"name": "r²SCAN", "program": "dft", "known_error": "On insulators without a U in our tests, it told rightly whether a magnet has a net moment or is an antiferromagnet in 124 of 135, missed measured ordered moments by 0.4 μB on average, and gave an order to 9 of 22 that really have none. Its competing phases and elements may have used any of our builds. Put on one zero, their energies agreed within 0.13 meV per atom in nine of ten, but about one magnetic run in fifty ended in another state."}, "notes": ["The moments are spins alone, and a site's is that within a sphere whose radius is about 0.4 of its atom's shortest bond. That holds only a third to three quarters of a 4d or 5d ion's spin."], "caution": "Some of these results are doubtful; see the notes after them.", "values": {"magnetic_order": "ferromagnetic", "kind_of_order_is_decided_in_this_method": false, "net_moment_μB_per_formula_unit": 1.0, "magnetisation_T": 0.047, "site_moments_μB": {"Nb": 0.51}}, "structure": {"cell": {"a": 9.135, "b": 8.948, "c": 7.25, "beta": 123.81}, "sites": [["Cs", "2a", 0, 0, 0], ["Cs", "4b", 0.0054, 0.2615, 0.4962], ["Nb", "2a", 0.4594, 0, 0.9631], ["F", "2a", 0.186, 0, 0.7612], ["F", "2a", 0.3703, 0, 0.1662], ["F", "2a", 0.618, 0, 0.8471], ["F", "4b", 0.1341, 0.3489, 0.1885], ["F", "4b", 0.3879, 0.201, 0.7953]], "relaxed_in": "r²SCAN", "starting_structure": "a calculated one from the Alexandria database"}, "ground_state": {"method": "r²SCAN", "program": "dft", "energy_above_hull_meV_per_atom": 27}, "notes_on_the_results": {"notes": ["The lowest orders that were compared lie within 1 meV per magnetic atom of each other, so in this method the crystal would order only below about 10 K, if at all, unless other pairs of spins couple more strongly.", "The magnetic order is undecided, since the lowest states are too close to rank with confidence. One of them has opposed spins and no net moment, and the values are for another.", "This is the lowest state found from seven collinear starts. With the full k-points, and relaxed only where that promised a gain, the best other state, in which the share of Nb–Nb pairs that are opposed is half at 6.39 Å and all at 7.25 Å, lies within 0.1 meV per Nb of it.", "Without a U, the gap in r²SCAN of a compound with moments on an open d shell can be several times too narrow."]}}